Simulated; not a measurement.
{"formula": "NbRuSi", "space_group": "Ima2", "property": "electric field gradients and quadrupole couplings", "method": {"name": "r²SCAN", "program": "dft", "known_error": "In our tests on 74 crystals, 83 quadrupole couplings of various elements lay typically 10% from the measured ones, and within 25% four times in five, though small ones can be far off."}, "notes": ["The gradients are for atoms at rest. Vzz is the tensor's principal value of largest size. A coupling is the size of eQVzz/h, for the isotope's tabulated quadrupole moment Q (Stone, IAEA, INDC(NDS)-0833, 2021). A site's number counts its element's sites in the structure's order.", "The remaining notes are on the crystal's structure and ground state.", "A real form can lie above another if it is made at high pressure or temperature. DFT can also misrank two forms, as r²SCAN puts rutile above anatase, and hcp Co above bcc."], "caution": "Some of these results are doubtful; see the notes after them.", "structure": {"cell": {"a": 7.241, "b": 11.189, "c": 6.501}, "sites": [["Nb", "4b", 0.25, 0.001, 0], ["Nb", "4b", 0.25, 0.2188, 0.3628], ["Nb", "4b", 0.25, 0.6964, 0.8764], ["Ru", "4a", 0, 0, 0.3342], ["Ru", "8c", 0.034, 0.624, 0.2042], ["Si", "4b", 0.25, 0.0294, 0.5853], ["Si", "8c", 0.003, 0.667, 0.5802]], "relaxed_in": "r²SCAN", "starting_structure": "a calculated one from the Materials Project"}, "values": {"sites": {"Nb1": {"Vzz_1e21_V_per_m2": -3.16, "asymmetry": 0.15, "Vzz_axis": "at 90° to its shortest bond (to Si)", "isotope": "93Nb", "quadrupole_coupling_size_MHz": 24.4, "highest_NQR_line_MHz": 4.07}, "Nb2": {"Vzz_1e21_V_per_m2": -2.87, "asymmetry": 0.69, "Vzz_axis": "along b", "isotope": "93Nb", "quadrupole_coupling_size_MHz": 22.2, "highest_NQR_line_MHz": 3.56}, "Nb3": {"Vzz_1e21_V_per_m2": -5.4, "asymmetry": 0.42, "Vzz_axis": "at 65° to its shortest bond (to Si)", "isotope": "93Nb", "quadrupole_coupling_size_MHz": 41.8, "highest_NQR_line_MHz": 6.87}, "Ru1": {"Vzz_1e21_V_per_m2": -1.76, "asymmetry": 0.3, "isotope": "101Ru", "quadrupole_coupling_size_MHz": 19.5, "highest_NQR_line_MHz": 5.76}, "Ru2": {"Vzz_1e21_V_per_m2": -1.39, "asymmetry": 0.94, "isotope": "101Ru", "quadrupole_coupling_size_MHz": 15.4, "highest_NQR_line_MHz": 4.13}, "Si1": {"Vzz_1e21_V_per_m2": 2.38, "asymmetry": 0.63}, "Si2": {"Vzz_1e21_V_per_m2": 0.5, "asymmetry": 0.46}}}, "ground_state": {"method": "r²SCAN", "program": "dft", "energy_above_hull_meV_per_atom": 20, "magnetic_order": "none"}, "notes_on_the_results": {"notes": ["By Löwdin's projections, Nb1's d orbitals hold 4.30 electrons, and dxy + dx²−y² − (dxz + dyz)/2 − dz² is +0.10, with z along the axis of Vzz; Nb2's d orbitals hold 4.35 electrons, and dxy + dx²−y² − (dxz + dyz)/2 − dz² is −0.03, with z along the axis of Vzz; Nb3's d orbitals hold 4.24 electrons, and dxy + dx²−y² − (dxz + dyz)/2 − dz² is +0.02, with z along the axis of Vzz. These counts move charge from anions to cations, so they compare only between sites with like neighbours, and to about 0.03 electron. A positive imbalance makes Vzz more positive, but uneven p orbitals, which aren't counted, often outweigh it.", "At Ru1, Ru2, Si1 and Si2, a coarser mesh of k-points may change the gradient by up to a quarter, or by 0.04 × 10²¹ V/m² where it is small.", "Where the asymmetry is near 1, Vzz's sign and axis say little.", "The remaining notes are on the crystal's structure and ground state.", "The crystal lies 20 meV per atom above another structure of this formula, one built by analogy with a form of NbFeSi, in space group Pnma."]}, "run_times": {"this_property": ["r²SCAN single point with electric field gradients, 2 runs (18 atoms): 17 s (384 k-points) and 32 s (720 k-points) on 16 vCPUs (AMD EPYC).", "r²SCAN single point (18 atoms, 384 k-points): 30 s on 16 vCPUs (AMD EPYC).", "Together these used 21 vCPU-minutes."]}}